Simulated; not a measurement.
{"step": "Ir(CH2CHCCH2)(Cp)* → Ir(Cp)* + CH2CHCCH2*", "abbreviations": {"Cp": "cyclopentadienyl, C5H5"}, "face": "Ir(111)", "about": "Part of a network of reactions for the thermal atomic layer deposition of Ir on itself. The slab was cut from the crystal at rev-vdW-DF2's lattice (a = 3.859 Å), and is 11.1 Å thick, with its lowest 67% of atoms held. In rev-vdW-DF2's tests of this slab with Cl, CO and an adatom, a finer k-mesh than the energies' moved an energy of adsorption by up to 0.02 eV (1.0%), a wider cell (where the site was the same) by 0.05 eV (2.3%), and more held layers by 0.06 eV (2.9%), where the percentages are of those energies' mean size.", "method": "Plane-wave PAW DFT in our DFT code. rev-vdW-DF2 made the structures and vibrations, from starts that learned potentials proposed, and r²SCAN+rVV10, optB88-vdW and RPBE are single points on those structures. optB88-vdW is close kin to rev-vdW-DF2, so their agreement shows little, and RPBE has no dispersion, so it binds large fragments too weakly. A star marks what is adsorbed. Each fragment is alone in its cell on a clean face, where a film that grows is crowded and rough. Energies are electronic, with no zero-point energy unless they say so. The slab is Ir150, with its lowest 100 atoms held, in a cell of 1.61 nm² by 30 Å, with a dipole correction. Its k-mesh is 2×2 shifted for structures and 3×3 shifted for energies, which are extrapolated from a Gaussian smearing of 0.2 eV. Each energy had a search for lower electronic states. rev-vdW-DF2's also tested for a magnet, and the other methods have spin only where it found one. Wavenumbers are with the slab held still, so by the reduced mass the stretch of a bond to one of its atoms is too low, by up to about half where that atom is much the lighter. Reactants and products are each at their lowest found, and apart, from runs that aren't among those timed here. Atoms count as bonded within 1.22 times the sum of their covalent radii plus 0.1 Å, and hollows of different stacking aren't told apart.", "search": "The learned potential PET-MAD began 32 scans, and refined the lowest, which it also tried at 24 other places. Another learned potential climbed from 32 copies of the lowest tops. DFT tried 1 of the lowest paths, and a lower one may exist. Moves between sites and conformers are taken to be faster than the step. One calculator jumped between all these structures, which is the likely cause of any warning on its trajectory's energy.", "known_errors": ["Against 15 barriers of small molecules on Ru, Rh, Ir and NiAl, derived from measurements (three are those of functionals that match molecular beams, one of them RPBE), the mean absolute error was 0.41 eV (46% of the mean size) in rev-vdW-DF2, 0.50 (55%) in r²SCAN+rVV10, 0.35 (39%) in optB88-vdW and 0.16 (18%) in RPBE. On average rev-vdW-DF2 put the 7 from the gas 0.56 eV (77%) too low, the 5 splittings on the surface 0.29 eV (31%) too low and the 3 recombinations 0.28 eV (22%) too high. In rev-vdW-DF2, 29 differences between them of over 0.2 eV (0.87 on average) were 58% off, and 86% had the right sign. So rev-vdW-DF2 missed our pass mark (0.2 eV and 25%, with differences under 50% off and 85% right in sign). RPBE met it. Trends between faces are barely tested. No measured case had a halogen, a precursor or a large ligand, or was on Mo or a silicide.", "In all 26 whole reactions that were checked against tabulated enthalpies (of metal halides, carbonyls and RuO₄), all four methods put the way from the gaseous precursor to the film too far uphill, by a mean 1.6 to 1.9 eV a molecule (47% to 57% of the mean size). Their spread doesn't show this error, and how it's shared among the steps is unknown.", "A random 162 steps were searched again on PET-MAD alone, about three times as hard and from another seed. In rev-vdW-DF2 its top was over 0.1 eV lower (about 14% of a typical barrier) in 24, and that much higher in 11. Only 10 of the lower ones were converged saddles that lead to the products, and those were at most 0.5 eV lower.", "As a test of the program alone, VASP made r²SCAN+rVV10 single points on the same structures for 1099 steps of smaller fragments without spin. Its barriers differed from our DFT code's by a mean 0.004 eV (0.6% of their mean size), and by at most 0.03."], "outcome": "The top is a saddle that was converged on DFT's forces, with a negative curvature along its mode. DFT relaxations from its two sides gave the structures before and after it. Those could stop at 0.05 eV/Å, so either may be a shelf and no true minimum.", "top_above_the_reactants_eV": {"rev-vdW-DF2": 0.11, "r²SCAN+rVV10": 0.09, "optB88-vdW": 0.11, "RPBE": 0.1, "range": "0.02 eV, 20% of their mean size (0.02 eV without RPBE)"}, "reaction_energy_eV": {"rev-vdW-DF2": -0.27, "r²SCAN+rVV10": -0.36, "optB88-vdW": -0.28, "RPBE": -0.51, "range": "0.24 eV, 68% of their mean size (0.09 eV without RPBE)", "signs": "agree"}, "rates": {"about": "By transition-state theory, at kT/h over the highest in free energy of the top and the two sides, with no tunnelling, diffusion or count of equivalent paths. Where two fragments meet, a constant is per site, and is to be multiplied by both coverages. The adsorbate's atoms vibrate harmonically on a rigid slab, with imaginary modes and those under 50 cm⁻¹ raised to that, which understates the entropy of what is loosely bound.", "°C": [200, 300, 400], "forward": {"rev-vdW-DF2_zero_point_change_to_the_top_eV": -0.02, "rev-vdW-DF2_prefactor_over_the_top_at_300_°C_per_s": "4.4e+12", "log10_rate_constant_per_s": {"rev-vdW-DF2": [11.6, 11.8, 12.0], "r²SCAN+rVV10": [11.9, 12.0, 12.1], "optB88-vdW": [11.6, 11.8, 12.0], "RPBE": [11.7, 11.9, 12.0], "range": [0.3, 0.2, 0.1], "range_without_RPBE": [0.3, 0.2, 0.1]}}, "backward": {"rev-vdW-DF2_zero_point_change_to_the_top_eV": -0.01, "rev-vdW-DF2_prefactor_over_the_top_at_300_°C_per_s": "1.1e+12", "log10_rate_constant_per_s": {"rev-vdW-DF2": [8.0, 8.7, 9.2], "r²SCAN+rVV10": [7.4, 8.2, 8.8], "optB88-vdW": [8.0, 8.7, 9.2], "RPBE": [5.6, 6.7, 7.5], "range": [2.4, 2.0, 1.7], "range_without_RPBE": [0.6, 0.5, 0.4]}}}, "in_rev-vdW-DF2": {"apart": {"Ir(CH2CHCCH2)(Cp)*": "Ir to 3 Ir; C to 1 Ir (×4)", "Ir(Cp)*": "Ir to 3 Ir", "CH2CHCCH2*": "C to 1 Ir (×3); C to 2 Ir"}, "along_the_path": {"before": {"eV_against_the_top_on_the_structures_mesh": -0.03, "parting_Ir1–C5_Å": 2.22, "bonded": "Ir to 3 Ir; C to 1 Ir (×4)"}, "top": {"eV_against_the_top_on_the_structures_mesh": 0.0, "parting_Ir1–C5_Å": 2.5, "bonded": "Ir to 3 Ir; C to 1 Ir (×4)"}, "after": {"eV_against_the_top_on_the_structures_mesh": -0.29, "parting_Ir1–C5_Å": 3.69, "bonded": "Ir to 4 Ir; C to 1 Ir (×3); C to 2 Ir"}}, "at_the_top": {"bonds_to_the_slab_Å": {"Ir1–Ir(s)": [2.58, 2.59, 2.73], "C2–Ir(s)": [2.16], "C5–Ir(s)": [2.04], "C6–Ir(s)": [2.21], "C8–Ir(s)": [2.13]}, "own_bonds_Å": {"Ir1–C5": 2.5, "C2–C5": 1.47, "C5–C6": 1.46, "C6–C8": 1.49, "Ir1–C11": 2.22, "Ir1–C13": 2.19, "C11–C13": 1.44, "Ir1–C15": 2.19, "C13–C15": 1.44, "Ir1–C17": 2.23, "C15–C17": 1.44, "Ir1–C19": 2.26, "C11–C19": 1.43, "C17–C19": 1.44}, "bader_charge_e": 0.03, "bader_charges_e": {"Ir1": 0.32, "C2": -0.1, "C5": -0.18, "C6": -0.09, "C8": -0.11, "C11": -0.08, "C13": -0.08, "C15": -0.07, "C17": -0.08, "C19": -0.07}, "work_function_eV": {"clean": 5.75, "with_it": 4.49}, "d_band_centre_of_the_bonded_atoms_when_clean_eV": -2.13, "largest_move_of_a_slab_atom_Å": 0.11, "wavenumbers_cm-1": "99i 46 47 76 88 132 149 177 224 304 321 328 352 412 453 477 538 544 551 562 692 730 797 802 812 826 831 834 886 893 912 972 984 989 1023 1027 1040 1042 1053 1097 1113 1167 1239 1315 1329 1330 1379 1391 1397 1400 2945 2953 2956 3012 3041 3137 3141 3149 3154 3161", "structure_Å": "Ir1 0.00 0.00 2.13; C2 0.89 3.30 2.16; H3 0.68 4.17 2.79; H4 1.78 2.75 2.48; C5 -0.29 2.47 1.84; C6 -1.62 3.01 2.11; H7 -1.65 3.85 2.82; C8 -2.78 2.08 2.11; H9 -2.59 1.13 2.62; H10 -3.69 2.56 2.49; C11 -1.10 -0.68 3.94; H12 -2.18 -0.81 3.96; C13 -0.14 -1.68 3.53; H14 -0.38 -2.68 3.18; C15 1.17 -1.10 3.62; H16 2.10 -1.59 3.35; C17 1.03 0.25 4.10; H18 1.84 0.95 4.26; C19 -0.37 0.50 4.30; H20 -0.81 1.44 4.64; Ir(s) -1.56 -0.86 0.07; Ir(s) 1.21 -0.86 0.03; Ir(s) -0.17 1.52 0.04; Ir(s) 1.21 3.89 0.11; Ir(s) -1.60 3.89 0.08; Ir(s) -2.98 1.53 0.06"}}, "notes": ["Whatever has over nine atoms other than H is in a wider cell than the rest. Each energy is taken against its own cell's clean slab."], "run_times": ["a search for a fragment's poses with the learned potential PET-MAD (170 atoms): 2,000 s on 16 vCPUs (Intel Xeon).", "a search for a step's saddles with the learned potential PET-MAD (170 atoms): 1,740 s on 16 vCPUs (AMD EPYC).", "rev-vdW-DF2 search for a saddle and its ends in our DFT code, with the learned potential PET-MAD choosing the steps (170 atoms): 1,840 s on 16 vCPUs (AMD EPYC).", "rev-vdW-DF2 relaxation of a slab in our DFT code (150 atoms): 177 s on 16 vCPUs (AMD EPYC).", "a run of our DFT code that needed more memory, 2 runs (150 to 170 atoms): 260 to 316 s each on 16 vCPUs (AMD EPYC).", "rev-vdW-DF2 single point on a slab in our DFT code, with a search for lower electronic states, 2 runs (150 to 170 atoms): 962 to 1,315 s each on 32 vCPUs (AMD EPYC, Intel Xeon).", "r²SCAN+rVV10 single point on a slab in our DFT code, with a search for lower electronic states, 2 runs (150 to 170 atoms): 475 to 946 s each on 16 vCPUs (AMD EPYC, Intel Xeon).", "optB88-vdW single point on a slab in our DFT code, with a search for lower electronic states, 2 runs (150 to 170 atoms): 189 to 271 s each on 16 vCPUs (AMD EPYC).", "RPBE single point on a slab in our DFT code, with a search for lower electronic states, 2 runs (150 to 170 atoms): 123 to 201 s each on 16 vCPUs (AMD EPYC).", "rev-vdW-DF2 single point on a slab in our DFT code, with a search for lower electronic states (150 atoms): 111 s on 16 vCPUs (AMD EPYC).", "searches for saddles and their ends with a learned potential, and not DFT (170 atoms): 9 s on one shared H100.", "rev-vdW-DF2 force constants of an adsorbate by finite differences in our DFT code, 4 runs (170 atoms): 1,724 to 3,065 s each on 16 vCPUs (AMD EPYC, Intel Xeon)."]}